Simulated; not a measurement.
{"subject": "A step of wet etching: the Al–O bond of Al(OH)₂(H₂O)–OSi(OH)₃, attacked in water by H₃PO₄, with 3 further water molecules", "context": "The cluster is a free molecule that stands for one site of a silicate of Al, with no lattice to hold it. A metal starts with at most four neighbours here, fewer than it has in many solids, and so may react far more easily than its film. Its levels include its uptake of water, which is taken to be fast, so they aren't like for like with a nonmetal's. It can take up only the case's own few waters, which it shares with any second metal, so it may still have too few. The etchant is met in hot phosphoric acid. Clusters and etchants are crossed systematically, so this needn't be a workable etch, and one step's rate isn't a film's etch rate.", "cluster_smiles": "O[Si](O)(O)[O:2][Al:1]([OH])([OH])<-[OH2]", "etchant_smiles": "[OH:3]P(O)(O)=O", "numbered_atoms": "1 is the centre, 2 leaves it, and 3 or an atom like it attacks. Protons on N, O, S and halogens are free to move, so the names are of the starting forms.", "total_charge": 0, "method": {"search": "A learned potential (OrbMol-v2), with a correction for the solvent that we fitted to DFT, searched at random for the complexes, intermediates and saddles, with protons passing directly or by way of the other molecules. It kept only paths on which the named etchant breaks the named bond, though a water may bind the centre too, and which leave the cluster's other bonds whole. So an attack by another of the molecules, on another bond or on a capping group may be faster. It also left out structures with a further bridge to a metal, which can be much lower. Most of that search ran on a quicker network that we taught to copy the potential, which then refined the lowest. A second search tried more of the waters on each metal, and other ways of sharing them and their protons, at the minima and saddles of the likelier paths, and a third did so again at those that then seemed to decide the barrier. DFT converged those that seemed clearly lower, and ωB97M-V chose among them. B3LYP-D4 binds each of a metal's ligands about 10 kJ/mol more weakly than ωB97M-V. That, and its liking for H₃O⁺, were then allowed for in choosing those forms, the paths and the side wells. All structures are closed shells, so no path by way of radicals, or of the solid's own electrons and holes, was searched.", "structures_and_vibrations": "B3LYP-D4 in PySCF, in a C-PCM continuum of water with SMD's radii (but at least 2 Å for metals), then converged the lowest candidates, followed each saddle downhill to both its ends by relaxations in short steps, and gave the vibrations, by differences of its forces. Its basis is def2-SVP on H to F, and def2-TZVP on heavier atoms without the main groups' f functions, with diffuse functions on N, chalcogens and halogens. Every structure, vibration and energy here is from DFT or beyond. ", "energies": "Final energies are single points by PySCF, in the def2-TZVPD basis with density fitting, in SMD's continuum of water at 25 °C, with SMD18's radii for Br and I and at least 2 Å for each metal. Elements past Kr have def2's scalar-relativistic core potentials, and there is no other relativity, no spin–orbit coupling and no counterpoise correction. The second continuum is C-PCM, with 1.2 times the van der Waals radii (1.32 Å for H, and at least 2.4 Å for metals) and no surface tensions. The values in a vacuum are on the same structures. There most ions with two or more negative charges don't bind their last electrons, which only the basis holds in. CCSD(T) is a composite estimate of its basis limit in a vacuum, with ωB97M-V's solvation energy added: Hartree–Fock in quadruple zeta, MP2's correlation extrapolated from triple and quadruple zeta (both by PySCF), and Psi4's DLPNO-CCSD(T) less its local MP2 in triple zeta, with its normal cut-offs, but for a tight one on pairs and looser ones on triples. The bases are jun-cc-pV(n+d)Z for H, B to F and Al to Cl, cc-pwCVnZ for the d block, and aug-cc-pwCVnZ less its highest diffuse shell for the heavier p block, with core potentials from Cu on. The d block's outer cores and the heavier p block's d shells are correlated, and other cores are frozen. On 14 small reactions of ours, the local approximation was 0.014 eV (0.6% of their mean size) from canonical CCSD(T) on average, and at most 0.04 eV (3%), and bound every complex a little too weakly.", "charges_and_bond_orders": "Charges, Wiberg's bond orders (both in intrinsic atomic orbitals) and frontier levels are ωB97M-V's in SMD. Atoms are numbered by their lines in that point's own structure, and angles are in degrees.", "free_energies": "A free energy adds to each method's energy the zero-point and thermal terms of a rigid rotor and harmonic oscillator, with Grimme's free-rotor entropy for soft modes, at 1 mol/L. Each state is the lowest arrangement that was found for it, with no symmetry number or entropy of conformers, so values are for one bond. Changes of conformer and of hydrogen bonds, the moves of protons away from an intermediate's centre or within the reactants' and products' complexes, and a metal's uptake of water are all taken to be fast.", "barriers_and_rates": "The barrier is the largest rise in free energy along the path, from the separate reactants, their complex, or any intermediate that is reached before that rise's top. B3LYP-D4, with estimated thermal terms, judges which minima off the path are so reached. But where such a minimum seemed deep enough to raise the barrier, and its way in lay within about 30 kJ/mol of that top, ωB97M-V at 25 °C settles it for all methods. Every method's barrier is along the path that is lowest by ωB97M-V, which needn't be its own lowest. Rates are Eyring's, with no tunnelling or recrossing. The continuum is that of pure water at 25 °C at every temperature, which is a rough stand-in for a hot or concentrated bath, and its own entropy is counted in the energy. Bringing molecules together costs a gas's entropy here, so a barrier from the separate reactants probably grows too fast with temperature, by roughly 15 kJ/mol in 100 K, and these rates give no reliable activation energy."}, "known_errors": "These calculations missed their check against measurements, in every method. On 31 measured rates of molecules in water, ωB97M-V's barriers are 13 kJ/mol (17%) off on average, which is over a hundredfold in rate. It orders 49 of 53 clearly different pairs of molecules' rates rightly, but its differences are about as far off as the measured ones are large. Against 19 etch rates of Si, Ge and their compounds, each taken as one site's barrier, it's 27 kJ/mol (30%) off, and orders only 16 of 21 clear pairs rightly, so it doesn't predict selectivities. Its 22 activation energies are 30 kJ/mol (51%) too low on average. No molecule tested an oxidation, fluoride's attack on Si, or any bond of Si or Ge but Si–O, and nothing tested HfO₂, ZrO₂, a low-k film or any III–V compound but AlN. For metals, ωB97M-V's barriers are 15 kJ/mol (29%) too low on average for eight exchanges on dissolved Al and Ga. Against nine etch rates of metals' oxides they are 44 (54%) too low, and order only 8 of 14 clear pairs rightly. In our own tests, three new searches in place of the one, with an earlier and less thorough way of following them up, moved 102 barriers by 4 kJ/mol (6%) on average, 13 of them by over 10, and by at most 26. Converging and vibrating the structures again in a triple-zeta basis on every atom moved 21 smaller cases' barriers by 1.2 kJ/mol (1.4%) on average, and by at most 4. The forces leave out the grid's response. Adding it, on a finer grid, moved 34 structures' free energies by 0.3 kJ/mol on average (0.4% of a typical barrier), and by at most 3.", "separate_reactants": {"about": "The zero of every level is the cluster alone at 1 mol/L, and the etchant together with its waters at 1 mol/L, each in the continuum. Its metal has taken up no more water there, so the other levels include any that it then binds.", "cluster": {"centre": "Al2", "centre's_charge": 1.58, "centre's_neighbours": [{"atoms": "Al2–O5", "group": "O(Si), which leaves", "length_ang": 1.746, "bond_order": 0.56, "charge": -1.08, "hydrogen_bonds_accepted": 0}, {"atoms": "Al2–O1", "group": "OH", "length_ang": 1.735, "bond_order": 0.66, "charge": -0.99, "hydrogen_bonds_accepted": 0, "angle_from_the_leaving_atom": 117}, {"atoms": "Al2–O3", "group": "OH", "length_ang": 1.735, "bond_order": 0.66, "charge": -0.99, "hydrogen_bonds_accepted": 0, "angle_from_the_leaving_atom": 111}, {"atoms": "Al2–O4", "group": "OH₂", "length_ang": 1.889, "bond_order": 0.37, "charge": -0.72, "hydrogen_bonds_accepted": 0, "angle_from_the_leaving_atom": 98}], "highest_filled_eV": -10.998, "lowest_empty_eV": 0.437}, "etchant_with_its_waters": {"molecules": "H₃PO₄ + 3 H₂O", "highest_filled_eV": -11.023, "imaginary_modes_counted_as_real_per_cm": ["14i"]}}, "mechanism": "binding first: the metal takes a new group, beside its waters or in place of one, and the bond breaks afterwards", "lowest_path_found": [{"point": "the reactants' complex", "molecules": "AlSiH₁₀O₈⁺ + H₂PO₄⁻ + 2 H₂O", "free_energy_at_25_C_kJ_per_mol": {"ωB97M-V": -21.1, "PBE0-D3(BJ)": -25.0, "r²SCAN-D4": -32.0, "LC-ωPBE-D3(BJ)": -20.8, "ωB97M-V in C-PCM": -23.3}, "energy_without_thermal_terms_by_ωB97M-V_kJ_per_mol": -114.1, "centre": "Al6", "centre's_charge": 1.51, "centre's_neighbours": [{"atoms": "Al6–O5", "group": "O(Si), which leaves", "length_ang": 1.753, "bond_order": 0.55, "charge": -1.06, "hydrogen_bonds_accepted": 0}, {"atoms": "Al6–O7", "group": "OH", "length_ang": 1.753, "bond_order": 0.64, "charge": -0.99, "hydrogen_bonds_accepted": 0, "angle_from_the_leaving_atom": 126}, {"atoms": "Al6–O8", "group": "OH₂", "length_ang": 1.977, "bond_order": 0.34, "charge": -0.71, "hydrogen_bonds_accepted": 0, "angle_from_the_leaving_atom": 89}, {"atoms": "Al6–O9", "group": "OH₂", "length_ang": 1.853, "bond_order": 0.43, "charge": -0.75, "hydrogen_bonds_accepted": 0, "angle_from_the_leaving_atom": 117}, {"atoms": "Al6–O15", "group": "OH₂", "length_ang": 1.957, "bond_order": 0.34, "charge": -0.72, "hydrogen_bonds_accepted": 0, "angle_from_the_leaving_atom": 91}]}, {"point": "saddle 1", "what": "Between the two ends of its descents, Al6–O13 forms.", "unstable_mode_per_cm": "52i", "that_mode_mostly_changes": ["Al6–O13"], "free_energy_at_25_C_kJ_per_mol": {"ωB97M-V": 6.2, "PBE0-D3(BJ)": -0.9, "r²SCAN-D4": -4.7, "LC-ωPBE-D3(BJ)": 5.7, "ωB97M-V in C-PCM": 7.9}, "energy_without_thermal_terms_by_ωB97M-V_kJ_per_mol": -72.6, "centre": "Al6", "centre's_charge": 1.56, "centre's_neighbours": [{"atoms": "Al6–O5", "group": "O(Si), which leaves", "length_ang": 1.719, "bond_order": 0.59, "charge": -1.07, "hydrogen_bonds_accepted": 0}, {"atoms": "Al6–O7", "group": "OH", "length_ang": 1.725, "bond_order": 0.68, "charge": -0.98, "hydrogen_bonds_accepted": 0, "angle_from_the_leaving_atom": 120}, {"atoms": "Al6–O8", "group": "OH₂", "length_ang": 1.874, "bond_order": 0.4, "charge": -0.72, "hydrogen_bonds_accepted": 0, "angle_from_the_leaving_atom": 102}, {"atoms": "Al6–O9", "group": "OH₂", "length_ang": 1.815, "bond_order": 0.46, "charge": -0.77, "hydrogen_bonds_accepted": 0, "angle_from_the_leaving_atom": 113}, {"atoms": "Al6–O13", "group": "OH(P)", "length_ang": 2.739, "bond_order": 0.11, "charge": -0.85, "hydrogen_bonds_accepted": 0, "angle_from_the_leaving_atom": 79}]}, {"point": "intermediate 1", "what": "an intermediate with the bond whole, and a new group other than water on the metal", "molecules": "AlSiH₁₂PO₁₂ + 2 H₂O", "free_energy_at_25_C_kJ_per_mol": {"ωB97M-V": -12.3, "PBE0-D3(BJ)": -13.0, "r²SCAN-D4": -25.2, "LC-ωPBE-D3(BJ)": -14.6, "ωB97M-V in C-PCM": -3.8}, "energy_without_thermal_terms_by_ωB97M-V_kJ_per_mol": -103.5, "centre": "Al6", "centre's_charge": 1.48, "centre's_neighbours": [{"atoms": "Al6–O5", "group": "O(Si), which leaves", "length_ang": 1.791, "bond_order": 0.53, "charge": -1.07, "hydrogen_bonds_accepted": 0}, {"atoms": "Al6–O7", "group": "OH₂", "length_ang": 1.942, "bond_order": 0.36, "charge": -0.71, "hydrogen_bonds_accepted": 0, "angle_from_the_leaving_atom": 92}, {"atoms": "Al6–O8", "group": "OH₂", "length_ang": 1.946, "bond_order": 0.34, "charge": -0.69, "hydrogen_bonds_accepted": 0, "angle_from_the_leaving_atom": 91}, {"atoms": "Al6–O9", "group": "OH₂", "length_ang": 1.941, "bond_order": 0.36, "charge": -0.72, "hydrogen_bonds_accepted": 0, "angle_from_the_leaving_atom": 94}, {"atoms": "Al6–O13", "group": "OH(P)", "length_ang": 1.948, "bond_order": 0.35, "charge": -0.82, "hydrogen_bonds_accepted": 0, "angle_from_the_leaving_atom": 92}, {"atoms": "Al6–O15", "group": "OH₂", "length_ang": 1.913, "bond_order": 0.38, "charge": -0.74, "hydrogen_bonds_accepted": 0, "angle_from_the_leaving_atom": 178}]}, {"point": "saddle 2", "what": "Between the two ends of its descents, H24 moves from O15 to O7 and H27 moves from O13 to O15.", "unstable_mode_per_cm": "700i", "that_mode_mostly_changes": ["O13–H27", "O15–H27"], "free_energy_at_25_C_kJ_per_mol": {"ωB97M-V": 1.8, "PBE0-D3(BJ)": -8.6, "r²SCAN-D4": -18.0, "LC-ωPBE-D3(BJ)": -2.4, "ωB97M-V in C-PCM": -1.9}, "energy_without_thermal_terms_by_ωB97M-V_kJ_per_mol": -75.2, "centre": "Al6", "centre's_charge": 1.51, "centre's_neighbours": [{"atoms": "Al6–O5", "group": "O(Si), which leaves", "length_ang": 1.744, "bond_order": 0.56, "charge": -1.07, "hydrogen_bonds_accepted": 0}, {"atoms": "Al6–O7", "group": "OH", "length_ang": 1.775, "bond_order": 0.58, "charge": -0.93, "hydrogen_bonds_accepted": 1, "angle_from_the_leaving_atom": 123}, {"atoms": "Al6–O8", "group": "OH₂", "length_ang": 1.85, "bond_order": 0.43, "charge": -0.75, "hydrogen_bonds_accepted": 0, "angle_from_the_leaving_atom": 117}, {"atoms": "Al6–O9", "group": "OH₂", "length_ang": 1.965, "bond_order": 0.35, "charge": -0.71, "hydrogen_bonds_accepted": 0, "angle_from_the_leaving_atom": 90}, {"atoms": "Al6–O13", "group": "OH(P)", "length_ang": 1.968, "bond_order": 0.36, "charge": -0.9, "hydrogen_bonds_accepted": 0, "angle_from_the_leaving_atom": 94}], "other_changing_bonds": [{"atoms": "O7–H24", "length_ang": 1.597, "bond_order": 0.15}, {"atoms": "O13–H27", "length_ang": 1.207, "bond_order": 0.41}, {"atoms": "O15–H27", "length_ang": 1.21, "bond_order": 0.41}]}, {"point": "intermediate 2", "what": "an intermediate with the bond whole, and a new group other than water on the metal", "molecules": "AlSiH₁₂PO₁₂ + 2 H₂O", "free_energy_at_25_C_kJ_per_mol": {"ωB97M-V": -52.7, "PBE0-D3(BJ)": -48.4, "r²SCAN-D4": -60.4, "LC-ωPBE-D3(BJ)": -53.2, "ωB97M-V in C-PCM": -49.6}, "energy_without_thermal_terms_by_ωB97M-V_kJ_per_mol": -149.2, "centre": "Al6", "centre's_charge": 1.45, "centre's_neighbours": [{"atoms": "Al6–O5", "group": "O(Si), which leaves", "length_ang": 1.809, "bond_order": 0.51, "charge": -1.06, "hydrogen_bonds_accepted": 0}, {"atoms": "Al6–O7", "group": "OH₂", "length_ang": 1.98, "bond_order": 0.33, "charge": -0.69, "hydrogen_bonds_accepted": 0, "angle_from_the_leaving_atom": 88}, {"atoms": "Al6–O8", "group": "OH₂", "length_ang": 1.952, "bond_order": 0.36, "charge": -0.72, "hydrogen_bonds_accepted": 0, "angle_from_the_leaving_atom": 173}, {"atoms": "Al6–O9", "group": "OH₂", "length_ang": 1.979, "bond_order": 0.34, "charge": -0.72, "hydrogen_bonds_accepted": 0, "angle_from_the_leaving_atom": 94}, {"atoms": "Al6–O13", "group": "O(P)", "length_ang": 1.825, "bond_order": 0.48, "charge": -1.03, "hydrogen_bonds_accepted": 0, "angle_from_the_leaving_atom": 99}, {"atoms": "Al6–O17", "group": "OH₂", "length_ang": 1.942, "bond_order": 0.35, "charge": -0.72, "hydrogen_bonds_accepted": 0, "angle_from_the_leaving_atom": 90}]}, {"point": "saddle 3", "what": "Between the two ends of its descents, H27 moves from O16 to O5 and H30 moves from O7 to O16.", "unstable_mode_per_cm": "770i", "that_mode_mostly_changes": ["O5–H27", "O16–H27"], "free_energy_at_25_C_kJ_per_mol": {"ωB97M-V": -15.6, "PBE0-D3(BJ)": -20.4, "r²SCAN-D4": -36.1, "LC-ωPBE-D3(BJ)": -22.0, "ωB97M-V in C-PCM": -19.4}, "energy_without_thermal_terms_by_ωB97M-V_kJ_per_mol": -96.5, "centre": "Al6", "centre's_charge": 1.45, "centre's_neighbours": [{"atoms": "Al6–O5", "group": "O(Si), which leaves", "length_ang": 1.941, "bond_order": 0.38, "charge": -0.95, "hydrogen_bonds_accepted": 1}, {"atoms": "Al6–O7", "group": "OH", "length_ang": 1.834, "bond_order": 0.49, "charge": -0.91, "hydrogen_bonds_accepted": 1, "angle_from_the_leaving_atom": 90}, {"atoms": "Al6–O8", "group": "OH₂", "length_ang": 1.967, "bond_order": 0.34, "charge": -0.71, "hydrogen_bonds_accepted": 0, "angle_from_the_leaving_atom": 91}, {"atoms": "Al6–O9", "group": "OH₂", "length_ang": 1.956, "bond_order": 0.35, "charge": -0.72, "hydrogen_bonds_accepted": 0, "angle_from_the_leaving_atom": 178}, {"atoms": "Al6–O13", "group": "O(P)", "length_ang": 1.83, "bond_order": 0.48, "charge": -1.02, "hydrogen_bonds_accepted": 0, "angle_from_the_leaving_atom": 94}, {"atoms": "Al6–O17", "group": "OH₂", "length_ang": 1.992, "bond_order": 0.32, "charge": -0.69, "hydrogen_bonds_accepted": 0, "angle_from_the_leaving_atom": 90}], "other_changing_bonds": [{"atoms": "O5–H27", "length_ang": 1.238, "bond_order": 0.38}, {"atoms": "O7–H30", "length_ang": 1.444, "bond_order": 0.24}, {"atoms": "O16–H27", "length_ang": 1.184, "bond_order": 0.45}, {"atoms": "O16–H30", "length_ang": 1.06, "bond_order": 0.6}]}, {"point": "intermediate 3", "what": "an intermediate with the bond whole, and a new group other than water on the metal", "molecules": "AlSiH₁₂PO₁₂ + 2 H₂O", "free_energy_at_25_C_kJ_per_mol": {"ωB97M-V": -31.7, "PBE0-D3(BJ)": -31.3, "r²SCAN-D4": -43.1, "LC-ωPBE-D3(BJ)": -33.8, "ωB97M-V in C-PCM": -33.6}, "energy_without_thermal_terms_by_ωB97M-V_kJ_per_mol": -121.5, "centre": "Al6", "centre's_charge": 1.45, "centre's_neighbours": [{"atoms": "Al6–O5", "group": "OH(Si), which leaves", "length_ang": 1.97, "bond_order": 0.34, "charge": -0.89, "hydrogen_bonds_accepted": 0}, {"atoms": "Al6–O7", "group": "OH", "length_ang": 1.814, "bond_order": 0.52, "charge": -0.94, "hydrogen_bonds_accepted": 1, "angle_from_the_leaving_atom": 93}, {"atoms": "Al6–O8", "group": "OH₂", "length_ang": 1.958, "bond_order": 0.35, "charge": -0.71, "hydrogen_bonds_accepted": 0, "angle_from_the_leaving_atom": 92}, {"atoms": "Al6–O13", "group": "O(P)", "length_ang": 1.833, "bond_order": 0.48, "charge": -1.02, "hydrogen_bonds_accepted": 0, "angle_from_the_leaving_atom": 90}, {"atoms": "Al6–O15", "group": "OH₂", "length_ang": 1.953, "bond_order": 0.35, "charge": -0.72, "hydrogen_bonds_accepted": 0, "angle_from_the_leaving_atom": 89}, {"atoms": "Al6–O17", "group": "OH₂", "length_ang": 1.977, "bond_order": 0.32, "charge": -0.69, "hydrogen_bonds_accepted": 0, "angle_from_the_leaving_atom": 174}]}, {"point": "saddle 4", "what": "Between the two ends of its descents, Al6–O5 breaks.", "unstable_mode_per_cm": "50i", "that_mode_mostly_changes": ["O5–Al6"], "free_energy_at_25_C_kJ_per_mol": {"ωB97M-V": -6.8, "PBE0-D3(BJ)": -13.5, "r²SCAN-D4": -16.2, "LC-ωPBE-D3(BJ)": -6.3, "ωB97M-V in C-PCM": -4.1}, "energy_without_thermal_terms_by_ωB97M-V_kJ_per_mol": -90.9, "centre": "Al6", "centre's_charge": 1.55, "centre's_neighbours": [{"atoms": "Al6–O5", "group": "OH(Si), which leaves", "length_ang": 2.89, "bond_order": 0.09, "charge": -0.9, "hydrogen_bonds_accepted": 0}, {"atoms": "Al6–O7", "group": "OH₂", "length_ang": 1.874, "bond_order": 0.4, "charge": -0.72, "hydrogen_bonds_accepted": 0, "angle_from_the_leaving_atom": 175}, {"atoms": "Al6–O8", "group": "OH", "length_ang": 1.725, "bond_order": 0.69, "charge": -0.98, "hydrogen_bonds_accepted": 0, "angle_from_the_leaving_atom": 81}, {"atoms": "Al6–O9", "group": "OH", "length_ang": 1.763, "bond_order": 0.56, "charge": -0.89, "hydrogen_bonds_accepted": 2, "angle_from_the_leaving_atom": 82}, {"atoms": "Al6–O14", "group": "O(P)", "length_ang": 1.749, "bond_order": 0.53, "charge": -1.0, "hydrogen_bonds_accepted": 0, "angle_from_the_leaving_atom": 74}]}, {"point": "the products' complex", "molecules": "AlH₁₀PO₉ + SiH₄O₄ + H₂O", "free_energy_at_25_C_kJ_per_mol": {"ωB97M-V": -32.0, "PBE0-D3(BJ)": -31.2, "r²SCAN-D4": -43.2, "LC-ωPBE-D3(BJ)": -33.1, "ωB97M-V in C-PCM": -28.4}, "energy_without_thermal_terms_by_ωB97M-V_kJ_per_mol": -119.7, "centre": "Al6", "centre's_charge": 1.46, "centre's_neighbours": [{"atoms": "Al6–O5", "group": "OH(Si), which leaves", "length_ang": 3.875, "bond_order": 0, "charge": -0.88, "hydrogen_bonds_accepted": 1}, {"atoms": "Al6–O7", "group": "OH₂", "length_ang": 2.011, "bond_order": 0.32, "charge": -0.69, "hydrogen_bonds_accepted": 0}, {"atoms": "Al6–O8", "group": "OH", "length_ang": 1.808, "bond_order": 0.52, "charge": -0.92, "hydrogen_bonds_accepted": 1}, {"atoms": "Al6–O9", "group": "OH₂", "length_ang": 1.957, "bond_order": 0.35, "charge": -0.71, "hydrogen_bonds_accepted": 0}, {"atoms": "Al6–O14", "group": "O(P)", "length_ang": 1.833, "bond_order": 0.48, "charge": -1.02, "hydrogen_bonds_accepted": 0}, {"atoms": "Al6–O15", "group": "OH₂", "length_ang": 1.958, "bond_order": 0.36, "charge": -0.73, "hydrogen_bonds_accepted": 0}, {"atoms": "Al6–O16", "group": "OH₂", "length_ang": 1.943, "bond_order": 0.36, "charge": -0.72, "hydrogen_bonds_accepted": 0}]}], "barrier": {"at_25_C_kJ_per_mol": {"ωB97M-V": 45.9, "PBE0-D3(BJ)": 35.0, "r²SCAN-D4": 44.3, "LC-ωPBE-D3(BJ)": 46.9, "ωB97M-V in C-PCM": 45.5}, "range_over_the_methods_kJ_per_mol": 11.9, "that_range_as_percent_of_ωB97M-V's_barrier": 26, "by_ωB97M-V_it_runs": "from intermediate 2 to saddle 4", "its_parts_by_ωB97M-V_kJ_per_mol": {"energy_in_a_vacuum": 11.4, "the_continuum": 46.9, "zero_point_energy": -11.0, "thermal_enthalpy": -0.2, "minus_T_times_entropy": -1.3}, "the_same_rise_by_the_structures'_B3LYP-D4_kJ_per_mol": 32.2}, "rates": [{"celsius": 25, "barrier_by_ωB97M-V_kJ_per_mol": 45.9, "log10_of_the_rate_per_second_with_1_mol_per_L_of_etchant": {"ωB97M-V": 4.8, "PBE0-D3(BJ)": 6.7, "r²SCAN-D4": 5.0, "LC-ωPBE-D3(BJ)": 4.6, "ωB97M-V in C-PCM": 4.8}}, {"celsius": 80, "barrier_by_ωB97M-V_kJ_per_mol": 46.1, "log10_of_the_rate_per_second_with_1_mol_per_L_of_etchant": {"ωB97M-V": 6.1, "PBE0-D3(BJ)": 7.7, "r²SCAN-D4": 6.3, "LC-ωPBE-D3(BJ)": 5.9, "ωB97M-V in C-PCM": 6.1}}, {"celsius": 160, "barrier_by_ωB97M-V_kJ_per_mol": 46.5, "log10_of_the_rate_per_second_with_1_mol_per_L_of_etchant": {"ωB97M-V": 7.3, "PBE0-D3(BJ)": 8.7, "r²SCAN-D4": 7.5, "LC-ωPBE-D3(BJ)": 7.2, "ωB97M-V in C-PCM": 7.4}}], "another_path": {"mechanism": "binding first: the metal takes a new group, beside its waters or in place of one, and the bond breaks afterwards", "points": ["the reactants' complex", {"point": "saddle 5", "what": "Between the two ends of its descents, Al6–O14 forms.", "unstable_mode_per_cm": "88i", "that_mode_mostly_changes": ["Al6–O14"], "free_energy_at_25_C_kJ_per_mol": {"ωB97M-V": 9.8, "PBE0-D3(BJ)": 10.5, "r²SCAN-D4": 1.6, "LC-ωPBE-D3(BJ)": 11.0, "ωB97M-V in C-PCM": 7.0}, "energy_without_thermal_terms_by_ωB97M-V_kJ_per_mol": -79.1, "centre": "Al6", "centre's_charge": 1.49, "centre's_neighbours": [{"atoms": "Al6–O5", "group": "O(Si), which leaves", "length_ang": 1.752, "bond_order": 0.54, "charge": -1.06, "hydrogen_bonds_accepted": 0}, {"atoms": "Al6–O7", "group": "OH₂", "length_ang": 1.923, "bond_order": 0.37, "charge": -0.72, "hydrogen_bonds_accepted": 0, "angle_from_the_leaving_atom": 91}, {"atoms": "Al6–O8", "group": "OH", "length_ang": 1.763, "bond_order": 0.62, "charge": -1.0, "hydrogen_bonds_accepted": 0, "angle_from_the_leaving_atom": 114}, {"atoms": "Al6–O9", "group": "OH₂", "length_ang": 1.937, "bond_order": 0.36, "charge": -0.71, "hydrogen_bonds_accepted": 0, "angle_from_the_leaving_atom": 90}, {"atoms": "Al6–O14", "group": "O(P)", "length_ang": 2.736, "bond_order": 0.12, "charge": -1.04, "hydrogen_bonds_accepted": 1, "angle_from_the_leaving_atom": 84}, {"atoms": "Al6–O15", "group": "OH₂", "length_ang": 1.964, "bond_order": 0.33, "charge": -0.71, "hydrogen_bonds_accepted": 0, "angle_from_the_leaving_atom": 146}]}, "intermediate 2", "saddle 3", "intermediate 3", "saddle 4", "the products' complex"], "barrier_at_25_C_kJ_per_mol": {"ωB97M-V": 45.9, "PBE0-D3(BJ)": 35.5, "r²SCAN-D4": 44.3, "LC-ωPBE-D3(BJ)": 46.9, "ωB97M-V in C-PCM": 45.5}}, "net_reaction": {"about": "That bond's reaction with the neutral reagent, between separate molecules in the continuum with no explicit water, each at 1 mol/L but for water, which is pure. Against eight measured equilibria, ωB97M-V's net reactions are 28 kJ/mol (109%) too favourable for the four in which HF replaces a borate's OH, and 6 (47%) off on average for the rest.", "smiles": "O=P(O)(O)O + [OH][Al]([OH])(<-[OH2])[O][Si](O)(O)O >> O=P(O)(O)[O][Al]([OH])([OH])<-[OH2] + O[Si](O)(O)O", "free_energy_at_25_C_kJ_per_mol": {"ωB97M-V": -21.4, "PBE0-D3(BJ)": -22.6, "r²SCAN-D4": -21.8, "LC-ωPBE-D3(BJ)": -22.6, "CCSD(T)": -21.9, "ωB97M-V in C-PCM": -20.3}, "energy_without_thermal_terms_by_ωB97M-V_kJ_per_mol": -22.0}, "starts_in_the_search": 10418, "series": ["M(OH)₂(H₂O)–OSi(OH)₃, in which what changes is the element M", "Al(OH)₂(H₂O)–OSi(OH)₃ with each etchant"], "structures_ang": {"the separate cluster": ["O 0.134 1.216 2.750", "Al 0.740 0.417 1.334", "O 2.472 0.324 1.316", "O 0.028 -1.332 1.302", "O 0.112 0.955 -0.204", "Si -0.574 0.390 -1.535", "O 0.335 0.539 -2.889", "O -0.872 -1.205 -1.175", "O -1.940 1.174 -1.977", "H -0.822 1.285 2.871", "H 2.945 0.291 2.158", "H -0.344 -1.583 0.410", "H 0.518 -2.089 1.665", "H 1.223 0.153 -2.888", "H -1.303 -1.795 -1.811", "H -2.653 1.261 -1.327"], "the reactants' complex": ["O -1.846 2.534 0.655", "Si -1.200 1.310 1.523", "O -1.920 -0.137 1.053", "O -1.635 1.668 3.061", "O 0.355 1.084 1.306", "Al 1.789 0.606 0.419", "O 3.411 1.217 0.686", "O 2.028 -0.891 1.688", "O 1.554 -0.630 -0.941", "O -0.022 -0.149 -2.940", "P -1.235 0.638 -2.538", "O -0.960 1.939 -1.816", "O -2.072 0.883 -3.878", "O -2.248 -0.247 -1.679", "O 1.490 2.042 -0.877", "O 1.070 -3.167 -0.433", "O -0.270 -2.251 1.776", "H -1.637 2.457 -0.310", "H -2.079 -0.263 -0.702", "H -1.317 1.099 3.777", "H 3.962 0.747 1.324", "H 2.754 -1.515 1.528", "H 0.986 -0.412 -1.752", "H 0.575 2.070 -1.294", "H 1.204 -1.438 1.828", "H 0.515 -3.557 -1.126", "H -2.875 1.418 -3.760", "H 2.135 2.141 -1.595", "H 1.410 -1.607 -0.748", "H -2.846 -0.272 1.315", "H 0.474 -3.036 0.340", "H -0.597 -2.704 2.567", "H -0.948 -1.575 1.540"], "saddle 1": ["O -2.244 0.169 0.820", "Si -0.947 0.903 1.463", "O -0.701 0.289 2.978", "O -1.316 2.518 1.537", "O 0.421 0.694 0.672", "Al 1.492 -0.144 -0.381", "O 2.580 0.743 -1.385", "O 2.574 -1.068 0.839", "O 0.737 -1.626 -1.108", "O -1.099 -1.196 -2.815", "P -1.538 0.238 -2.657", "O -2.702 0.546 -1.763", "O -0.229 1.015 -2.171", "O -1.922 0.857 -4.090", "O -0.733 3.391 -1.139", "O -0.090 -3.268 0.726", "O 1.058 -1.824 2.805", "H -2.450 0.311 -0.148", "H -1.441 0.257 3.604", "H -0.735 3.091 2.061", "H 3.520 0.521 -1.348", "H 2.098 -1.366 1.684", "H 0.418 -2.321 -0.437", "H -0.965 3.230 -0.199", "H 3.435 -0.694 1.087", "H -1.272 0.668 -4.788", "H -0.398 1.938 -1.805", "H 0.059 3.950 -1.109", "H 0.002 -1.516 -1.820", "H 0.278 -4.164 0.673", "H 0.289 -2.876 1.547", "H 1.386 -2.175 3.647", "H 0.434 -1.089 3.021"], "intermediate 1": ["O 1.888 3.122 -1.960", "Si 1.420 1.623 -1.494", "O 2.279 1.105 -0.157", "O 1.814 0.698 -2.786", "O -0.104 1.520 -1.031", "Al -1.141 0.438 -0.051", "O -1.416 -0.774 -1.544", "O -2.720 1.464 -0.541", "O -0.973 1.506 1.561", "O 1.488 -2.851 0.092", "P 0.650 -2.162 1.147", "O 1.343 -1.926 2.471", "O 0.392 -0.609 0.538", "O -0.779 -2.682 1.259", "O -2.291 -0.726 0.940", "O 0.270 0.320 3.530", "O 0.865 -1.844 -2.288", "H 1.740 3.858 -1.347", "H 3.223 0.904 -0.251", "H 1.555 -0.251 -2.704", "H -2.111 -1.446 -1.462", "H -2.681 1.973 -1.368", "H -0.597 2.390 1.428", "H -1.770 -1.608 1.148", "H -3.602 1.058 -0.496", "H -0.594 -1.242 -1.892", "H 1.232 -0.080 0.452", "H -2.645 -0.389 1.778", "H 0.879 -2.531 -2.972", "H 0.982 0.853 3.915", "H 0.710 -0.508 3.187", "H -0.465 1.079 2.330", "H 1.160 -2.283 -1.433"], "saddle 2": ["O -2.003 2.204 1.258", "Si -0.909 1.210 1.951", "O -1.608 -0.201 2.480", "O -0.386 1.947 3.329", "O 0.268 0.784 0.970", "Al 0.996 -0.050 -0.378", "O 2.551 0.441 -1.080", "O 0.054 -1.477 -1.082", "O 1.888 -1.288 0.860", "O -1.948 -0.286 -2.184", "P -1.431 1.130 -2.186", "O -2.178 2.157 -1.392", "O 0.103 1.059 -1.736", "O -1.358 1.713 -3.682", "O 1.921 2.342 -2.614", "O -0.353 -3.678 0.273", "O 0.126 -2.286 2.576", "H -2.086 2.180 0.263", "H -2.354 -0.148 3.095", "H -0.136 2.881 3.273", "H 3.362 0.201 -0.615", "H -0.793 -1.195 -1.558", "H 1.300 -1.684 1.568", "H 2.484 1.716 -2.040", "H -0.113 -2.333 -0.572", "H -0.967 1.099 -4.327", "H 0.898 1.813 -2.242", "H 1.986 3.229 -2.221", "H 2.413 -2.014 0.489", "H -0.274 -3.337 1.195", "H -1.264 -4.001 0.192", "H 0.362 -2.559 3.475", "H -0.551 -1.568 2.661"], "intermediate 2": ["O -0.711 -0.751 3.980", "Si -0.210 -0.852 2.420", "O -1.054 -2.081 1.642", "O 1.357 -1.307 2.564", "O -0.447 0.464 1.559", "Al -0.066 1.134 -0.077", "O -0.250 2.952 0.685", "O 0.238 2.058 -1.770", "O 1.875 1.264 0.290", "O 1.748 -1.775 -2.435", "P 1.236 -1.566 -1.034", "O 2.314 -1.293 0.020", "O 0.178 -0.439 -0.969", "O 0.444 -2.911 -0.625", "O 1.476 0.661 -3.620", "O -3.097 -1.117 0.052", "O -1.958 1.181 -0.511", "H -1.619 -0.461 4.152", "H -1.222 -2.894 2.145", "H 1.827 -1.371 1.692", "H 0.393 3.649 0.472", "H 0.706 1.519 -2.488", "H 2.258 0.332 0.246", "H 2.118 1.627 1.156", "H 0.616 2.950 -1.796", "H -0.122 -2.769 0.169", "H -3.178 -1.678 -0.735", "H 0.942 0.570 -4.424", "H 1.583 -0.264 -3.266", "H -0.350 2.954 1.652", "H -2.406 -1.549 0.607", "H -2.439 0.311 -0.335", "H -2.180 1.452 -1.416"], "saddle 3": ["O -2.592 0.346 1.494", "Si -1.115 0.215 2.231", "O -0.944 -1.368 2.560", "O -1.047 1.082 3.615", "O 0.070 0.823 1.296", "Al 0.765 0.422 -0.472", "O 2.278 1.383 -0.080", "O 1.568 -1.248 0.187", "O 1.488 0.087 -2.259", "O -1.449 -2.615 -2.189", "P -1.373 -1.892 -0.871", "O -0.648 -2.655 0.243", "O -0.739 -0.484 -0.989", "O -2.895 -1.626 -0.414", "O 0.451 -1.729 -3.829", "O 1.662 2.460 2.028", "O -0.134 2.049 -1.189", "H -2.849 1.202 1.118", "H -0.852 -1.966 1.765", "H -1.687 0.903 4.320", "H 2.709 1.856 -0.804", "H 2.066 -1.197 1.018", "H 1.084 -0.610 -2.869", "H 2.451 0.037 -2.357", "H 0.859 -1.952 0.301", "H -2.948 -0.938 0.293", "H 0.802 1.673 1.818", "H 0.033 -1.326 -4.606", "H -0.300 -2.092 -3.278", "H 2.148 2.143 1.141", "H 2.194 2.154 2.782", "H -1.099 1.980 -1.275", "H 0.044 2.886 -0.730"], "intermediate 3": ["O -0.719 3.764 -1.308", "Si -0.253 2.786 -0.082", "O 1.316 3.167 0.126", "O -1.193 2.974 1.229", "O -0.378 1.179 -0.477", "Al -0.818 -0.378 0.647", "O -2.042 0.545 1.617", "O 0.495 0.127 2.009", "O -1.477 -2.986 -2.205", "O 1.209 -2.493 -2.298", "P 1.335 -1.246 -1.469", "O 1.030 0.072 -2.170", "O 0.513 -1.342 -0.164", "O 2.886 -1.069 -0.993", "O -2.128 -0.935 -0.691", "O 2.776 0.978 0.950", "O -1.238 -2.051 1.613", "H -1.668 3.868 -1.474", "H 1.917 2.446 0.433", "H -1.630 2.101 1.504", "H -2.963 0.434 1.350", "H 1.402 0.420 1.709", "H -0.488 -2.920 -2.277", "H -1.647 -3.827 -1.754", "H 0.212 0.721 2.721", "H 3.277 -1.881 -0.628", "H 2.980 0.305 0.263", "H -2.441 -0.236 -1.286", "H -1.897 -1.730 -1.271", "H 3.582 1.081 1.479", "H 0.220 0.815 -1.278", "H -0.527 -2.710 1.682", "H -1.643 -1.976 2.493"], "saddle 4": ["O -2.256 1.970 -0.775", "Si -1.627 2.347 0.692", "O -2.254 3.806 1.099", "O -2.082 1.346 1.894", "O 0.009 2.302 0.647", "Al 1.279 -0.252 1.107", "O 2.104 -1.930 1.235", "O 2.472 0.776 1.809", "O -0.243 -0.583 1.933", "O 0.627 0.640 -3.001", "P 0.372 -0.391 -1.964", "O 0.837 -1.814 -2.474", "O -1.191 -0.480 -1.685", "O 1.065 -0.135 -0.625", "O 0.685 -3.456 -0.353", "O 1.093 3.034 -1.706", "O -1.618 -2.161 0.271", "H -1.949 1.133 -1.182", "H -2.321 4.489 0.415", "H -1.454 0.582 2.011", "H 3.063 -1.998 1.093", "H 2.281 1.723 1.839", "H -2.509 -2.425 0.545", "H -0.168 -0.955 2.824", "H 1.654 -2.633 0.665", "H 0.832 -2.519 -1.765", "H -0.240 -3.221 -0.089", "H 2.049 3.183 -1.665", "H 0.735 -4.424 -0.395", "H -1.230 -1.612 1.007", "H 0.982 2.214 -2.245", "H -1.450 -1.142 -0.965", "H 0.454 2.586 -0.197"], "the products' complex": ["O 3.259 1.335 -0.993", "Si 3.248 -0.283 -1.098", "O 4.768 -0.631 -1.618", "O 2.952 -1.103 0.261", "O 2.103 -0.791 -2.197", "Al -0.842 -0.888 0.320", "O -1.911 -2.591 0.364", "O 0.592 -1.736 1.022", "O -0.382 -1.424 -1.505", "O 1.014 2.654 -1.063", "P -0.185 2.137 -0.310", "O -0.379 3.069 1.023", "O -1.526 2.235 -1.010", "O 0.057 0.706 0.219", "O -2.434 -0.085 -0.488", "O -1.656 -0.547 2.051", "O -2.372 1.909 2.577", "H 2.384 1.832 -0.997", "H 5.040 -1.561 -1.619", "H 2.000 -1.343 0.553", "H -2.065 -3.046 -0.480", "H 0.523 -2.696 1.104", "H -1.714 2.435 2.069", "H 0.549 -1.201 -1.791", "H -2.762 -2.580 0.832", "H 0.443 3.196 1.527", "H -2.242 0.888 -0.738", "H -1.115 -0.839 2.802", "H -3.269 -0.113 0.005", "H -3.233 2.143 2.198", "H -1.964 0.394 2.258", "H -0.973 -1.115 -2.210", "H 2.093 -0.361 -3.066"], "saddle 5": ["O -0.837 -2.956 -0.628", "Si 0.207 -2.258 0.473", "O 1.723 -2.221 -0.130", "O 0.344 -3.262 1.774", "O -0.403 -0.833 0.782", "Al -1.106 0.691 1.286", "O 0.448 1.076 2.352", "O -2.183 0.549 2.674", "O -2.416 0.548 -0.134", "O 2.052 2.262 -2.530", "P 1.324 1.072 -1.734", "O 2.377 0.163 -1.141", "O 0.552 0.309 -2.900", "O 0.365 1.712 -0.782", "O -1.259 2.614 0.916", "O -1.682 -0.940 -2.191", "O 2.838 0.610 1.479", "H -0.601 -3.822 -0.994", "H 1.990 -1.367 -0.562", "H -0.475 -3.548 2.206", "H 1.383 0.870 2.008", "H -3.119 0.414 2.480", "H -2.192 0.006 -0.947", "H -2.890 1.341 -0.429", "H 2.820 1.981 -3.055", "H 3.187 -0.220 1.840", "H -0.286 -0.169 -2.631", "H -1.026 3.240 1.621", "H -0.604 2.729 0.181", "H -1.452 -1.796 -1.743", "H -2.316 -1.148 -2.893", "H 2.734 0.448 0.504", "H 0.502 1.907 2.848"]}, "run_times": ["search by a learned potential (OrbMol-v2) plus a model of solvation (33 atoms): 1,027 s on 32 vCPUs (AMD EPYC).", "convergence of saddles, with the descents to their ends, by B3LYP-D4 in C-PCM water, in PySCF, 7 runs (33 atoms): 459 to 1,539 s each on 16 vCPUs (AMD EPYC).", "relaxation of the lowest candidates by B3LYP-D4 in C-PCM water, in PySCF, 11 runs (33 atoms): 298 to 1,597 s each on 16 vCPUs (AMD EPYC, Intel Xeon).", "search by a learned potential (OrbMol-v2) plus a model of solvation, 6 runs (15 to 33 atoms): 150 to 4,120 s each on 16 vCPUs (AMD EPYC, Intel Xeon).", "vibrations by B3LYP-D4 in C-PCM water, in PySCF, 13 runs (33 atoms): 1,169 to 1,767 s each on 32 vCPUs (AMD EPYC, Intel Xeon).", "def2-TZVPD single points in PySCF, in four functionals in SMD water, and in ωB97M-V also in C-PCM and a vacuum, 17 runs (33 atoms): 1,058 to 1,771 s each on 8 vCPUs (AMD EPYC, Intel Xeon).", "relaxation of the lowest candidates by B3LYP-D4 in C-PCM water, in PySCF, 2 runs (15 to 16 atoms): 190 to 295 s each on 8 vCPUs (AMD EPYC).", "vibrations by B3LYP-D4 in C-PCM water, in PySCF, 4 runs (15 to 17 atoms): 205 to 237 s each on 16 vCPUs (AMD EPYC).", "relaxation of the lowest candidates by B3LYP-D4 in C-PCM water, in PySCF, 4 runs (8 to 17 atoms): 57 to 276 s each on 4 vCPUs (AMD EPYC, Intel Xeon).", "def2-TZVPD single points in PySCF, in four functionals in SMD water, and in ωB97M-V also in C-PCM and a vacuum, 6 runs (8 to 17 atoms): 118 to 324 s each on 4 vCPUs (AMD EPYC, Intel Xeon).", "search by a learned potential (OrbMol-v2) plus a model of solvation, 2 runs (8 to 9 atoms): 161 to 208 s each on 4 vCPUs (AMD EPYC).", "vibrations by B3LYP-D4 in C-PCM water, in PySCF, 2 runs (8 to 9 atoms): 62 to 79 s each on 4 vCPUs (AMD EPYC)."]}